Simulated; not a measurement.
{"formula": "HoP5", "space_group": "P2_1/m", "property": "lattice thermal conductivity", "of": {"temperature_K": 300}, "method": {"name": "the phonons' Boltzmann equation with three-phonon, four-phonon and isotope scattering, and wave-like tunnelling between branches, on forces from r²SCAN", "program": "Our DFT code, phono3py 4.13 and FourPhonon 1.3, with our own scripts for the force constants", "known_error": "In our test of r²SCAN near 300 K on 44 crystals that are bonded in three dimensions, it lay typically 13% above single crystals' measured values and 50% above polycrystals', and one in ten was off by a factor of 2."}, "notes": ["The conductivity is a mean over directions, for the perfect lattice as it is at 0 K, whether or not that survives to this temperature.", "The force constants were fitted to the forces in 118 randomly displaced supercells, with Born charges found by perturbation theory in our DFT code with r²SCAN.", "The strongest bonds set the cubic forces' share, which says little of a loosely held atom.", "The carriers' medians are weighted by the heat that each mode carries, and that of the free path needn't be the product of the other two. These medians follow whichever modes still carry the heat, so more scattering can raise them.", "Branches are counted from the lowest at each wavevector.", "The phonons' mesh has 847 wavevectors, and a listed mode's share of the heat is that of all its equivalent wavevectors together. The modes nearest Γ also stand for the longer waves that the mesh misses, so their shares, and those of the lowest frequencies, depend on the mesh.", "Tunnelling between branches is in the conductivity, and is left out of the shares of the heat and of the medians.", "The grains' walls are taken to scatter every phonon. The values by axis within one grain include tunnelling.", "The 4f levels of Ho, which scatter phonons and hold heat in a real crystal, are left out.", "An element's sites are numbered in the order in which the structure lists them.", "Wavevectors q are in the reciprocal axes of the conventional cell.", "Our tests of these vibrations against measurement had no crystal with a partly filled 4f shell in the core.", "The remaining notes are on the crystal's structure and ground state.", "Ho is calculated as trivalent, with its 4f electrons held in the core, so their moment and levels are left out. Its PAW file is pslibrary's, regenerated with an added f projector that was set by agreement with VASP."], "caution": "The crystal's structure or ground state is in some doubt; see the notes after the results.", "values": {"conductivity_W_per_m_K": 7.6, "conductivity_by_axis_W_per_m_K": {"a": 6.4, "b": 9.1, "c": 7.9}, "principal_conductivities_W_per_m_K": [5.7, 8.2, 9.1], "isotopically_pure_conductivity_W_per_m_K": 7.6, "conductivity_in_100_nm_grains_W_per_m_K": 4.1, "conductivity_by_axis_within_one_100_nm_grain_W_per_m_K": {"a": 3.3, "b": 5.2, "c": 4.0}, "frequency_below_which_heat_is_carried_in_100_nm_grains_cm-1": {"50%": 72, "90%": 175}, "percent_of_heat_by_the_lowest_three_branches_in_100_nm_grains": 57, "lattice_thermal_diffusivity_mm2_per_s": 4.4, "isochoric_heat_capacity_MJ_per_m3_K": 1.74, "heat_carriers": {"median_free_path_nm": 84, "median_speed_km_per_s": 2.9, "median_lifetime_ps": 25, "percent_of_heat_capacity_that_carries_half_the_heat": 0.75}, "frequency_below_which_heat_is_carried_cm-1": {"50%": 51, "90%": 135}, "percent_of_heat_by_frequency_cm-1": {"0 to 40": 35, "40 to 60": 24, "60 to 80": 15, "80 to 100": 9, "100 to 120": 3, "120 to 140": 4, "140 to 160": 2, "160 to 180": 2, "180 to 200": 1, "over 200": 4}, "percent_of_heat_by_branch": {"1": 26, "2": 24, "3": 24, "4": 5, "5": 4, "6": 2, "7 to 36": 15}, "modes_that_carry_the_most_heat": [{"branch": 3, "at": "q = (0, 1/7, 0)", "equivalent_wavevectors": 2, "frequency_cm-1": 32, "speed_km_per_s": 6.0, "lifetime_ps": 140, "percent_of_heat": 4.2}, {"branch": 2, "at": "q = (0, 1/7, 1/11)", "equivalent_wavevectors": 4, "frequency_cm-1": 29, "speed_km_per_s": 3.6, "lifetime_ps": 110, "percent_of_heat": 2.3}, {"branch": 3, "at": "q = (0, 0, 1/11)", "equivalent_wavevectors": 2, "frequency_cm-1": 34, "speed_km_per_s": 5.7, "lifetime_ps": 71, "percent_of_heat": 2.3}, {"branch": 3, "at": "q = (1/11, 0, 0)", "equivalent_wavevectors": 2, "frequency_cm-1": 30, "speed_km_per_s": 4.8, "lifetime_ps": 82, "percent_of_heat": 2.1}, {"branch": 3, "at": "q = (0, 1/7, 1/11)", "equivalent_wavevectors": 4, "frequency_cm-1": 43, "speed_km_per_s": 5.3, "lifetime_ps": 45, "percent_of_heat": 2.1}, {"branch": 1, "at": "q = (1/11, 0, −1/11)", "equivalent_wavevectors": 2, "frequency_cm-1": 25, "speed_km_per_s": 3.2, "lifetime_ps": 190, "percent_of_heat": 1.9}, {"branch": 2, "at": "q = (1/11, 1/7, 0)", "equivalent_wavevectors": 4, "frequency_cm-1": 27, "speed_km_per_s": 3.3, "lifetime_ps": 90, "percent_of_heat": 1.7}, {"branch": 3, "at": "q = (1/11, 1/7, 0)", "equivalent_wavevectors": 4, "frequency_cm-1": 43, "speed_km_per_s": 5.2, "lifetime_ps": 34, "percent_of_heat": 1.6}], "heat_capacity_weighted_anharmonic_linewidth_percent_of_frequency": 0.9, "cubic_forces_at_classical_thermal_displacements_percent_of_harmonic": 16, "four_phonon_percent_of_heat_carrying_phonons_scattering": 3, "tunnelling_percent_of_conductivity": 1}, "structure": {"cell": {"a": 4.945, "b": 9.382, "c": 5.342, "beta": 102.37}, "sites": [["Ho", "2e", 0.0028, 0.25, 0.3474], ["P", "2e", 0.278, 0.25, 0.893], ["P", "4f", 0.2866, 0.5289, 0.4037], ["P", "4f", 0.3842, 0.5924, 0.0445]], "relaxed_in": "r²SCAN", "starting_structure": "a calculated one from the Materials Project"}, "ground_state": {"method": "r²SCAN", "program": "our DFT code", "energy_above_hull_meV_per_atom": 0, "magnetic_order_without_4f_moments": "none"}, "notes_on_the_results": {"notes": ["The direction of the lowest principal value lies 19° from the normal to b and c.", "The conductivity would be 3% higher without four-phonon scattering, and unchanged in the relaxation-time approximation.", "Our own correction for the longest sound waves, which phono3py's mesh samples poorly, gives 14% of the conductivity.", "By the fitted force constants, the lowest optical mode at Γ is 79 cm⁻¹, moving the atoms mostly along a, with 97% of its kinetic energy on Ho; and the lowest mode of the waves that double the cell, at q = (0, 1/2, 0), is 51 cm⁻¹, with 57% of its kinetic energy on Ho and 43% on P (17% on P2 and 16% on P3). A mode can be low because its atoms are heavy, so these shares needn't show which atom is held most loosely.", "A separate calculation of its harmonic spectrum, by frozen waves, found no imaginary mode at its own wavevectors.", "The remaining notes are on the crystal's structure and ground state.", "In r²SCAN, a gap as narrow as this crystal's is often half the real one, or less."]}, "run_times": {"this_property": ["Drawing of randomly displaced supercells: 1 s on 4 vCPUs (Intel Xeon).", "Our DFT code, r²SCAN single point, 122 runs: from 12 s (36 atoms, 24 k-points) to 67 s (60 atoms, 48 k-points) on 16 vCPUs (AMD EPYC), summing to 46 min.", "Our DFT code, r²SCAN DFPT permittivity and Born charges with their ground state (12 atoms, 108 k-points, 192-point k-mesh for the field's response in a reduced basis, 1,320-point k-mesh for the sum of the electric susceptibility): 2.1 min on 16 vCPUs (AMD EPYC).", "phono3py and FourPhonon, phonon Boltzmann transport with three-phonon scattering and randomly sampled four-phonon processes, after a fit of force constants to given forces (12 atoms, 847 three-phonon q-points): 5.8 min on 16 vCPUs (AMD EPYC).", "Together these used 14 vCPU-hours."]}}